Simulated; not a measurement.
{"formula": "Ta6RhIr", "space_group": "Pm-3", "property": "optical response and colour of a metal", "method": {"name": "r²SCAN", "program": "dft", "known_error": "In our tests on 21 metals, its reflectance near 633 nm missed the measured one by 4 percentage points in the median, but by 19 to 28 in copper, TiN and AuAl₂, and in an earlier test by 38 in VN."}, "notes": ["The spectrum is that of independent particles, without local fields or spin–orbit coupling. The free electrons' damping isn't calculated, but taken as 0.1 eV. The transitions between bands are smeared by 0.1 eV, and their lifetimes, which would smooth peaks and dips, are left out.", "A reflectance is a flat surface's at normal incidence, and the colour is that of its mirror reflection in daylight. They and ε are means over polarisations. The film is free-standing and has that mean ε, and the sunlight is AM1.5G. The sphere is far smaller than the wavelength, and a value for a range is a mean over photon energy.", "The lowest plasmon is taken as the first energy at which ε₁ rises through zero with an ε₂ under 2, or under 5 if that zero is sharp. The strongest peak of energy loss can lie far higher. Over 8 eV ε₁ often grazes zero, so the plasmon can be many eV wide, and another zero could have counted. Its energy hasn't been tested against measurement."], "values": {"unscreened_plasma_energy_of_free_electrons_eV": 3.76, "lowest_plasmon_eV": 23.16, "interband_onset_eV": null, "reflectance_percent": {"450 nm": 67, "550 nm": 63, "633 nm": 63, "650 nm": 63}, "permittivity_at_633_nm": {"ε1": 4.6, "ε2": 40}, "interband_ε2": {"0.5 eV": 82, "0.75 eV": 69, "1 eV": 52, "1.25 eV": 39, "1.5 eV": 41, "2 eV": 40, "3 eV": 18, "5 eV": 9.1}, "colour_CIELAB": {"L*": 84, "a*": 1, "b*": -3, "C*": 3}, "sunlight_absorbed_by_an_opaque_piece_percent": 36, "daylight_through_a_10_nm_film_percent": 10, "absorption_of_a_small_sphere_in_water_um2_per_um3": {"400 to 700 nm": 8.8, "700 to 1350 nm": 3.2}, "mean_interband_ε2_from_800_to_2500_nm": 55}, "structure": {"cell": {"a": 5.139}, "sites": [["Ta", "6f", 0.2503, 0, 0.5], ["Rh", "1a", 0, 0, 0], ["Ir", "1b", 0.5, 0.5, 0.5]], "relaxed_in": "r²SCAN", "starting_structure": "a calculated one from the Open Quantum Materials Database"}, "ground_state": {"method": "r²SCAN", "program": "dft", "energy_above_hull_meV_per_atom": 1, "magnetic_order": "none"}, "notes_on_the_results": {"notes": ["The mean ε₁ first rises through zero at 0.34 eV, but with an ε₂ of 80 that is too damped to count as a plasmon. The lowest zero that is sharp, or has little loss, is the plasmon at 23.16 eV.", "Up to 8 eV, the mean ε₂ of the transitions between bands has local peaks of 85 at 0.6 eV and 11 at 5.6 eV. It is already over 1 at 0.3 eV, the lowest energy that is looked at, so no onset is given. A clear window, in which it stays under 1 just above the plasmon, is looked for only where the plasmon lies under 5 eV.", "The absorption of a small sphere of it in water has no strong, clear peak between 0.5 and 5 eV, but rises to 51 μm² per μm³ by 5 eV. The sphere's plasmon needs ε₁ near −3.5 and a small ε₂."]}, "run_times": {"this_property": ["r²SCAN single point with independent-particle optics (8 atoms, 432 k-points, 81 empty bands, k·p interpolation between the k-points): 9.3 min on 4 vCPUs (AMD EPYC)."]}}